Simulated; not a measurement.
{"formula": "Ag2BiF5", "space_group": "Pnma", "property": "electric field gradients and quadrupole couplings", "method": {"name": "r²SCAN", "program": "dft", "known_error": "In our tests on 74 crystals, 83 quadrupole couplings of various elements lay typically 10% from the measured ones, and within 25% four times in five, though small ones can be far off."}, "notes": ["The gradients are for atoms at rest. Vzz is the tensor's principal value of largest size. A coupling is the size of eQVzz/h, for the isotope's tabulated quadrupole moment Q (Stone, IAEA, INDC(NDS)-0833, 2021, and for Bi arXiv:2503.19488). A site's number counts its element's sites in the structure's order. The gradients are calculated with harder PAW data than usual, which can change the gradients at elements other than Bi by about a tenth.", "Spin–orbit coupling is left out, which can move the gradients at and beside Bi. In our tests it moved some heavy elements' by next to nothing, and Bi's in Bi₂Se₃ by over half.", "The remaining notes are on the crystal's structure and ground state.", "r²SCAN puts Cu's and Ag's filled d levels too high, so such a compound's gap is typically 1 to 2 eV too narrow, and can close.", "With spin–orbit coupling a gap in r²SCAN is usually too narrow, so it needn't be nearer the real one than the gap without."], "caution": "The crystal's structure or ground state is in some doubt; see the notes after the results.", "structure": {"cell": {"a": 9.92, "b": 7.361, "c": 6.255}, "sites": [["Ag", "8d", 0.1665, 0.0066, 0.0442], ["Bi", "4c", 0.0071, 0.25, 0.5778], ["F", "4c", 0.0036, 0.25, 0.9484], ["F", "4c", 0.1804, 0.25, 0.3489], ["F", "4c", 0.2797, 0.25, 0.8148], ["F", "8d", 0.0885, 0.5421, 0.6572]], "relaxed_in": "r²SCAN", "starting_structure": "a calculated one from the Alexandria database"}, "values": {"sites": {"Ag": {"Vzz_1e21_V_per_m2": 4.72, "asymmetry": 0.39}, "Bi": {"Vzz_1e21_V_per_m2": -17.5, "asymmetry": 0.45, "Vzz_axis": "at 15° to its shortest bond (to F)", "isotope": "209Bi", "quadrupole_coupling_size_MHz": 179, "highest_NQR_line_MHz": 29.3}, "F1": {"Vzz_1e21_V_per_m2": -1.82, "asymmetry": 0.52}, "F2": {"Vzz_1e21_V_per_m2": 3.57, "asymmetry": 0.45}, "F3": {"Vzz_1e21_V_per_m2": -2.32, "asymmetry": 0.7}, "F4": {"Vzz_1e21_V_per_m2": 3.45, "asymmetry": 0.73}}}, "ground_state": {"method": "r²SCAN", "program": "dft", "energy_above_hull_meV_per_atom": 21, "magnetic_order": "none"}, "notes_on_the_results": {"notes": ["By Löwdin's projections, Bi's p orbital along the axis of Vzz holds 0.45 electrons, and the two across it 0.43 each on average. These counts move charge from anions to cations, so they compare only between sites with like neighbours, and to about 0.03 electron. In our tests an imbalance of under 0.2 electron followed the gradient poorly.", "The remaining notes are on the crystal's structure and ground state.", "The ground state's band edges weren't searched for again with spin–orbit coupling, so its gap with that may be too wide."]}, "run_times": {"this_property": ["r²SCAN single point with electric field gradients (32 atoms, 90 k-points, 800 eV cutoff): 37 s on 16 vCPUs (AMD EPYC).", "r²SCAN single point (32 atoms, 90 k-points): 16 s on 16 vCPUs (AMD EPYC).", "Together these used 14 vCPU-minutes."]}}